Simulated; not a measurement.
{"formula": "Ba2InSn7", "space_group": "P-4m2", "property": "Mössbauer parameters", "of": {"nucleus": "119Sn"}, "method": {"name": "r²SCAN", "program": "dft", "known_error": "In our tests its isomer shifts missed 27 measured ones by 0.12 mm/s on average, and its splittings were typically a quarter off, and too large for tin(II)."}, "notes": ["The parameters are for atoms at rest. Velocities are for the γ ray of 23.87 keV. The splitting has the sign of eQVzz, for the excited level's tabulated quadrupole moment Q of −132 mb (Stone, IAEA, INDC(NDS)-0833, 2021). A site's number counts its element's sites in the structure's order.", "The isomer shift is against CaSnO₃ or SnO₂, from the density at the nucleus by a straight line that is fitted to the measured shifts of 27 sites. How well it ranks similar crystals hasn't been tested.", "Spin–orbit coupling is left out, which can move the gradients at and beside In and Sn. In our tests it moved some heavy elements' by next to nothing, and Bi's in Bi₂Se₃ by over half.", "The remaining notes are on the crystal's structure and ground state.", "r²SCAN puts grey tin, the reference for Sn, about 0.1 eV per atom too far below white tin, the metal (against the real difference in Mehl et al., arXiv:2010.07168). So a metal's formation energy can be about 0.1 eV too high for each Sn atom, as our fit to measured intermetallics also finds, with a wide scatter. That changes its energy above the hull only where elemental Sn is a competing phase."], "structure": {"cell": {"a": 5.568, "c": 10.468}, "sites": [["Ba", "2g", 0, 0.5, 0.2494], ["In", "1a", 0, 0, 0], ["Sn", "1b", 0.5, 0.5, 0], ["Sn", "1c", 0.5, 0.5, 0.5], ["Sn", "1d", 0, 0, 0.5], ["Sn", "2g", 0, 0.5, 0.609], ["Sn", "2g", 0, 0.5, 0.8877]], "relaxed_in": "r²SCAN", "starting_structure": "a calculated one from the Alexandria database"}, "values": {"sites": {"Sn1": {"isomer_shift_mm_per_s": 2.45, "quadrupole_splitting_mm_per_s": 1.4, "Vzz_1e21_V_per_m2": -16.9, "asymmetry": 0, "Vzz_axis": "along c"}, "Sn2": {"isomer_shift_mm_per_s": 2.45, "quadrupole_splitting_mm_per_s": 1.38, "Vzz_1e21_V_per_m2": -16.7, "asymmetry": 0, "Vzz_axis": "along c"}, "Sn3": {"isomer_shift_mm_per_s": 2.44, "quadrupole_splitting_mm_per_s": 1.34, "Vzz_1e21_V_per_m2": -16.2, "asymmetry": 0, "Vzz_axis": "along c"}, "Sn4": {"isomer_shift_mm_per_s": 2.2, "quadrupole_splitting_mm_per_s": 0.33, "Vzz_1e21_V_per_m2": -3.98, "asymmetry": 0.06, "Vzz_axis": "along c (towards a neighbouring Sn)"}, "Sn5": {"isomer_shift_mm_per_s": 2.16, "quadrupole_splitting_mm_per_s": -0.42, "Vzz_1e21_V_per_m2": 4.97, "asymmetry": 0.35, "Vzz_axis": "at right angles to c"}}, "mean_isomer_shift_mm_per_s": 2.29}, "ground_state": {"method": "r²SCAN", "program": "dft", "energy_above_hull_meV_per_atom": 83, "magnetic_order": "none"}, "notes_on_the_results": {"notes": ["At Sn4, a coarser mesh of k-points changes the quadrupole splitting by 0.02 mm/s.", "By Löwdin's projections, Sn1's valence shell holds 1.52 s and 2.62 p electrons, of which the p orbital along the axis of Vzz holds 1.07 electrons, and the two across it 0.77 each on average; Sn2's valence shell holds 1.52 s and 2.63 p electrons, of which the p orbital along the axis of Vzz holds 1.07 electrons, and the two across it 0.78 each on average; Sn3's valence shell holds 1.52 s and 2.64 p electrons, of which the p orbital along the axis of Vzz holds 1.07 electrons, and the two across it 0.79 each on average. These counts move charge from anions to cations, so they compare only between sites with like neighbours, and to about 0.03 electron. In our tests such counts followed large changes of a gradient, but not always those of about 10%. In a few test crystals an s electron was worth about +3.6 mm/s of shift, and a p electron −0.4."]}, "run_times": {"this_property": ["r²SCAN single point with electric field gradients, 2 runs (10 atoms): 19 s (576 k-points) and 32 s (1,210 k-points) on 16 vCPUs (AMD EPYC).", "r²SCAN single point (10 atoms, 294 k-points): 46 s on 4 vCPUs (AMD EPYC).", "Together these used 17 vCPU-minutes."]}}